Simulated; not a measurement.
{"formula": "Sr2ScSnO6", "space_group": "Fm-3m", "property": "magnetic ground state among collinear orders", "method": {"name": "r²SCAN", "program": "dft", "known_error": "On oxides and halides that come out as metals without a U in our tests, it told rightly whether a magnet has a net moment or is an antiferromagnet in 25 of 44, and gave moments to 32 of 38 that have no magnetic order. Its competing phases and elements may have used any of our builds. Put on one zero, their energies agreed within 0.13 meV per atom in nine of ten, but about one magnetic run in fifty ended in another state."}, "notes": ["The moments are spins alone, and a site's is that within a sphere whose radius is about 0.4 of its atom's shortest bond.", "The values with spin–orbit coupling rest on a further run, with no atom moved and the spins started along c. All the others leave it out.", "r²SCAN can give a metal moments that are too large, or that the real one lacks, and can choose the wrong order."], "caution": "Some of these results are doubtful; see the notes after them.", "values": {"magnetic_order": "ferromagnetic", "kind_of_order_is_decided_in_this_method": true, "net_moment_μB_per_formula_unit": 1.0, "magnetisation_T": 0.085, "site_moments_μB": {"O": 0.17}, "spin_polarisation_at_fermi_level_percent": -94, "whole_band_gap_of_the_insulating_spin_eV": 5.38, "with_spin_orbit": {"sizes_of_spin_moments_μB": {"O": 0.17}, "net_spin_moment_μB_per_formula_unit": 1.0}, "without_it_on_the_same_k_points": {"sizes_of_spin_moments_μB": {"O": 0.17}, "net_spin_moment_μB_per_formula_unit": 1.0}, "list_of_orders": [{"order": "parallel spins", "energy_meV_per_magnetic_atom": 0}, {"order": "no moments", "energy_meV_per_magnetic_atom": 5.7}]}, "structure": {"cell": {"a": 8.17}, "sites": [["Sr", "8c", 0.25, 0.25, 0.25], ["Sc", "4a", 0, 0, 0], ["Sn", "4b", 0.5, 0.5, 0.5], ["O", "24e", 0.2518, 0, 0]], "relaxed_in": "r²SCAN", "starting_structure": "a calculated one from the Alexandria database"}, "ground_state": {"method": "r²SCAN", "program": "dft", "energy_above_hull_meV_per_atom": 78}, "notes_on_the_results": {"notes": ["By their coarse meshes of k-points, the list's energies can be several meV off.", "The polarisation is averaged over about 0.1 eV, and is negative since it favours the minority spin.", "This is the lowest state found from nine collinear starts. The list's distances and energies, per O, are from rougher runs with fewer k-points, on the structure relaxed from parallel spins. With the full k-points, and relaxed only where that promised a gain, the best other state lies 4.6 meV per O higher.", "It is a half-metal, with its gap in the majority spin. The polarisation's average reaches an edge of that gap, so the polarisation isn't a half-metal's 100% in the other spin, and the crystal may only be near one. The crystal's carriers and moments are those of holes in its anions' p bands. A functional without exact exchange spreads such holes too far, and so can a hybrid on the same symmetric structure. A real crystal would probably trap them, on single anions or in bonds between two, and not be a magnetic metal."]}}